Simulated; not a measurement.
{"material": "amorphous Zr₀.₆Al₀.₄O₁.₈ on monolayer MoS₂", "family": "amorphous insulators on monolayer channels", "design": {"channel": "MoS2", "host": "Zr", "guest": "Al", "share": 0.4, "nitrogen": 0}, "what": "one periodic stack of amorphous Zr₀.₆Al₀.₄O₁.₈ and monolayer MoS₂, with two interfaces", "formula": "Al16Mo12Zr24H8O76S24", "method": "A stack is periodic, with one perfect trigonal prismatic sheet of 12 formula units between the two faces of a film of the insulator. The film was melted and quenched alone by the learned potential PET-MAD, with every mass set to 25 u, and four hydrogens on each face, which extra anions balance (two H₂O in an oxide). Restraints kept it within 21 Å, the anions apart, and each hydrogen on an anion near its face. That potential, with D3's dispersion, laid the sheet on the film and set the stack's height. Then r²SCAN+rVV10 relaxed its atoms for up to about eight steps at Γ, and r²SCAN at one other k-point lined up the sheet and the film's middle by the potentials at their atoms. The insulator's edges are medians over 6 cells of the glass alone, which PET-MAD quenched and r²SCAN relaxed. They are from PBE0 with 1/ε∞ of exact exchange, in one snapshot of PET-MAD's zero-point and 300 K vibrations. The sheet is cut from the 2H crystal, as r²SCAN+rVV10 relaxes that. Its edges are the free sheet's in HSE06, each moved as spin–orbit coupling moves r²SCAN's. The code is our DFT code, but for the crystal, the spin–orbit shifts and the glass's ε∞, which are VASP's.", "check_against_measurements": {"summary": "This method failed its check, against 20 barriers for holes by photoemission on MoS₂ and WS₂ of one or more layers. A change of insulator was 1.31 eV off (root mean square), where 0.5 was allowed and predicting no change gives 1.28. The values were 1.0 eV off, and the worst, one each of TiO₂ and ZnO, 2.5 eV. Three changes of channel on silica were 0.95 eV off, against 0.57. Six conduction edges by internal photoemission were from 0.4 eV too low to 1.4 eV too high. These figures are from before hydrogen was tethered to the anions in the melt. The channel's gap, which the barrier for electrons subtracts, is unchecked, as are the density, the permittivity and the bonds.", "properties": {}}, "caveats": ["The barriers rest on the dipoles of the film's faces, which the potential and the assumed amount of hydrogen set, and the standard errors leave that out. The potential feels no long-range field, and nothing keeps a film unpolarised. So a stack's barriers are for the film's middle, between faces whose own can differ by 2 eV. An insulator that is grown on a sheet may meet it quite differently, and its screening of the sheet's gap isn't included.", "A stack has a gap if r²SCAN gives it over 0.3 eV at its one k-point. The others are averaged in, and the mean is unsound if they are the majority.", "By our own rule, a cell is partly crystallised if its cations' strongest Bragg peak is over half a perfect crystal's. Glassy ones have 0.15 to 0.4 of it, and some lie between.", "The hybrid's gaps of these glasses can miss those of real films by about 2 eV either way. Silica's is 9.9 eV against a measured 8.9 (Afanas'ev and Stesmans, 2000).", "The quick quench leaves defects in some films, such as molecules of water, or silicon with under four anions."], "against_photoemission": "This very pair wasn't compared. In the check's ZrO₂ on monolayer MoS₂, the barrier for holes is 1.51 eV below one group's measured value. In the check's ZrO₂ on multilayer MoS₂, the barrier for holes is 0.23 eV above one group's measured value. Those two groups' measurements conflict by about 1.7 eV, once the calculated change with thickness is allowed for. This design may miss by another amount.", "this_stack": {"electron_barrier_ev": 2.131, "hole_barrier_ev": 1.86, "r2scan_gap_at_one_k_point_ev": 2.099}, "mean_of_all_stacks": {"electron_barrier_ev": 2.16, "hole_barrier_ev": 1.831, "percent_with_a_gap": 100.0}, "partly_crystallised": false, "strongest_bragg_peak_of_the_cations": 0.185, "closest_pair_across_without_hydrogen": {"atoms": "S–O", "angstrom": 2.99}, "hydrogens_on_no_anion": 0, "oxygens_with_two_or_more_hydrogens": 1, "quench_ps": 14.1, "structure_from_learned_potential": {"lattice_angstrom": [[11.0, 0.0, 0.0], [-5.5, 9.526, 0.0], [0.0, 0.0, 22.656]], "sites_fractional": [["Mo", 0.1487, 0.6704, 0.0653], ["S", 0.8131, 0.3351, 0.9975], ["S", 0.814, 0.3399, 0.134], ["Mo", 0.3145, 0.0038, 0.0661], ["S", 0.9808, 0.6702, 0.9965], ["S", 0.9784, 0.6689, 0.1316], ["Mo", 0.1482, 0.1711, 0.0669], ["S", 0.8133, 0.8383, 0.9975], ["S", 0.8141, 0.8365, 0.1353], ["Mo", 0.315, 0.5043, 0.0666], ["S", 0.9807, 0.1723, 0.9997], ["S", 0.981, 0.1718, 0.1357], ["Mo", 0.4803, 0.836, 0.067], ["S", 0.1489, 0.5035, 0.9976], ["S", 0.1489, 0.5057, 0.1351], ["Mo", 0.481, 0.3373, 0.0659], ["S", 0.1481, 0.0048, 0.9975], ["S", 0.147, 0.0032, 0.1347], ["Mo", 0.647, 0.67, 0.0661], ["S", 0.3139, 0.3373, 0.9977], ["S", 0.3154, 0.3379, 0.1351], ["Mo", 0.8124, 0.0034, 0.0675], ["S", 0.4807, 0.6706, 0.9978], ["S", 0.4814, 0.6699, 0.1353], ["Mo", 0.6463, 0.1698, 0.067], ["S", 0.3159, 0.8378, 0.9973], ["S", 0.314, 0.8372, 0.1347], ["Mo", 0.8116, 0.5024, 0.0647], ["S", 0.4813, 0.1706, 0.9975], ["S", 0.48, 0.1712, 0.1351], ["Mo", 0.9802, 0.8379, 0.0654], ["S", 0.6463, 0.5037, 0.9968], ["S", 0.6471, 0.5036, 0.1342], ["Mo", 0.9814, 0.339, 0.0668], ["S", 0.6446, 0.0024, 0.9995], ["S", 0.6458, 0.0031, 0.1362], ["O", 0.126, 0.3231, 0.7864], ["Al", 0.3348, 0.8195, 0.7839], ["O", 0.1175, 0.7529, 0.6662], ["O", 0.7639, 0.999, 0.4309], ["O", 0.9363, 0.8999, 0.4002], ["Zr", 0.8739, 0.0351, 0.6928], ["O", 0.7648, 0.4468, 0.8221], ["Zr", 0.7139, 0.6049, 0.8103], ["O", 0.1733, 0.1594, 0.4085], ["O", 0.355, 0.4077, 0.4914], ["Al", 0.3854, 0.4938, 0.3445], ["O", 0.3508, 0.595, 0.3996], ["O", 0.1875, 0.9981, 0.8412], ["Zr", 0.507, 0.7942, 0.3344], ["Zr", 0.3451, 0.9255, 0.4698], ["Al", 0.0328, 0.7152, 0.33], ["O", 0.1096, 0.6059, 0.3289], ["Al", 0.8407, 0.0754, 0.5089], ["O", 0.4773, 0.5028, 0.7324], ["Zr", 0.7273, 0.565, 0.3721], ["Zr", 0.2362, 0.2914, 0.5649], ["O", 0.5612, 0.286, 0.5985], ["Zr", 0.8561, 0.8866, 0.3175], ["Zr", 0.9339, 0.6831, 0.4885], ["O", 0.7612, 0.6369, 0.7261], ["Al", 0.6541, 0.2455, 0.3045], ["O", 0.9614, 0.2641, 0.3802], ["O", 0.488, 0.4318, 0.3757], ["O", 0.8862, 0.4904, 0.5141], ["O", 0.8584, 0.9177, 0.5098], ["O", 0.8712, 0.7121, 0.3043], ["Zr", 0.0183, 0.4091, 0.5446], ["O", 0.8422, 0.8755, 0.6404], ["O", 0.7477, 0.7997, 0.835], ["O", 0.1605, 0.896, 0.3491], ["O", 0.2355, 0.4787, 0.5628], ["O", 0.0915, 0.1734, 0.6679], ["O", 0.0422, 0.4935, 0.626], ["O", 0.5771, 0.7285, 0.4921], ["Al", 0.3298, 0.0943, 0.7962], ["O", 0.534, 0.4598, 0.8553], ["Al", 0.7803, 0.1561, 0.4048], ["O", 0.7015, 0.9878, 0.562], ["O", 0.4121, 0.8683, 0.2842], ["O", 0.8859, 0.7272, 0.5703], ["O", 0.7943, 0.5133, 0.6405], ["Al", 0.1668, 0.0719, 0.6913], ["O", 0.9289, 0.7146, 0.8337], ["O", 0.0067, 0.0755, 0.3016], ["O", 0.115, 0.7711, 0.2498], ["O", 0.2566, 0.0321, 0.6401], ["O", 0.2065, 0.3751, 0.3359], ["O", 0.2661, 0.5274, 0.6865], ["O", 0.6551, 0.3157, 0.719], ["Al", 0.518, 0.9217, 0.5726], ["Zr", 0.992, 0.5598, 0.8215], ["Al", 0.4073, 0.1173, 0.5882], ["O", 0.3322, 0.7615, 0.7083], ["O", 0.7554, 0.6595, 0.4592], ["Zr", 0.6767, 0.938, 0.8126], ["O", 0.4739, 0.171, 0.2883], ["O", 0.6759, 0.7498, 0.3699], ["O", 0.6047, 0.612, 0.6278], ["O", 0.6354, 0.135, 0.3655], ["O", 0.1334, 0.8668, 0.4712], ["Zr", 0.4901, 0.684, 0.6857], ["O", 0.4538, 0.6227, 0.2915], ["Zr", 0.3826, 0.001, 0.3329], ["Al", 0.1518, 0.6053, 0.6843], ["O", 0.9843, 0.4059, 0.87], ["Zr", 0.5844, 0.4362, 0.6657], ["O", 0.0361, 0.1011, 0.8775], ["Zr", 0.9546, 0.227, 0.8384], ["Zr", 0.4048, 0.2826, 0.4433], ["O", 0.9348, 0.6273, 0.3987], ["O", 0.44, 0.981, 0.6246], ["Zr", 0.8447, 0.365, 0.6702], ["Zr", 0.69, 0.2955, 0.5255], ["O", 0.4787, 0.8529, 0.8249], ["Al", 0.7587, 0.8303, 0.4421], ["O", 0.3427, 0.9719, 0.7512], ["Zr", 0.12, 0.4823, 0.3829], ["O", 0.0197, 0.216, 0.5377], ["O", 0.1357, 0.53, 0.4696], ["O", 0.3556, 0.0831, 0.4163], ["O", 0.8211, 0.2876, 0.5876], ["O", 0.371, 0.794, 0.524], ["Zr", 0.9913, 0.9227, 0.818], ["Al", 0.123, 0.9768, 0.4106], ["O", 0.8044, 0.2196, 0.4798], ["O", 0.3589, 0.3399, 0.6376], ["Al", 0.2983, 0.902, 0.6751], ["O", 0.606, 0.354, 0.4605], ["Zr", 0.3638, 0.6067, 0.4934], ["Zr", 0.707, 0.788, 0.5683], ["O", 0.515, 0.7728, 0.6085], ["O", 0.6992, 0.9325, 0.2906], ["O", 0.4966, 0.2137, 0.8273], ["O", 0.9996, 0.5069, 0.7352], ["O", 0.7438, 0.1678, 0.8057], ["O", 0.7874, 0.05, 0.8896], ["O", 0.7267, 0.4193, 0.3256], ["Zr", 0.9117, 0.727, 0.6581], ["Al", 0.0804, 0.2021, 0.3556], ["O", 0.3175, 0.1691, 0.5318], ["Zr", 0.2597, 0.3592, 0.7217], ["O", 0.826, 0.1786, 0.6891], ["O", 0.2846, 0.1852, 0.7457], ["O", 0.0262, 0.9225, 0.7261], ["O", 0.5031, 0.0737, 0.5244], ["O", 0.7472, 0.191, 0.2589], ["O", 0.1852, 0.7058, 0.8201], ["O", 0.6486, 0.8635, 0.7254], ["O", 0.9001, 0.0436, 0.7807], ["Al", 0.6681, 0.2743, 0.7937], ["O", 0.4118, 0.8715, 0.4003], ["H", 0.8077, 0.2466, 0.2275], ["H", 0.1993, 0.7631, 0.248], ["H", 0.7181, 0.0247, 0.2739], ["H", 0.0583, 0.7225, 0.2153], ["H", 0.5021, 0.3029, 0.8437], ["H", 0.455, 0.4718, 0.8635], ["H", 0.8208, 0.0027, 0.9151], ["H", 0.1315, 0.135, 0.8898]]}, "structure_after_r2scan": {"lattice_angstrom": [[11.0, 0.0, 0.0], [-5.5, 9.526, 0.0], [0.0, 0.0, 22.656]], "sites_fractional": [["Mo", 0.1352, 0.7145, 0.0675], ["S", 0.8004, 0.3796, 0.9988], ["S", 0.8005, 0.3817, 0.137], ["Mo", 0.3019, 0.0478, 0.0686], ["S", 0.9677, 0.7147, 0.9986], ["S", 0.9654, 0.7126, 0.1348], ["Mo", 0.1346, 0.2143, 0.0688], ["S", 0.8012, 0.8805, 0.0007], ["S", 0.8014, 0.8808, 0.1378], ["Mo", 0.3014, 0.5476, 0.0682], ["S", 0.9677, 0.2149, 0.0002], ["S", 0.9677, 0.2151, 0.1376], ["Mo", 0.4679, 0.8804, 0.068], ["S", 0.1347, 0.5475, 0.9991], ["S", 0.135, 0.5484, 0.137], ["Mo", 0.4676, 0.3807, 0.0682], ["S", 0.1363, 0.0483, 0.0002], ["S", 0.1352, 0.0477, 0.1378], ["Mo", 0.6339, 0.7134, 0.0687], ["S", 0.3005, 0.3802, 0.9992], ["S", 0.3015, 0.3813, 0.1375], ["Mo", 0.8003, 0.0479, 0.069], ["S", 0.4682, 0.7138, 0.9991], ["S", 0.4676, 0.714, 0.1375], ["Mo", 0.6341, 0.2138, 0.0686], ["S", 0.302, 0.8816, 0.9988], ["S", 0.3023, 0.8809, 0.1367], ["Mo", 0.7993, 0.5461, 0.0673], ["S", 0.468, 0.214, 0.9993], ["S", 0.468, 0.2147, 0.1375], ["Mo", 0.9687, 0.8821, 0.0683], ["S", 0.6333, 0.5474, 0.999], ["S", 0.6341, 0.5465, 0.1373], ["Mo", 0.9675, 0.3816, 0.0683], ["S", 0.6339, 0.0478, 0.9997], ["S", 0.6323, 0.046, 0.1376], ["O", 0.1269, 0.3065, 0.7866], ["Al", 0.3359, 0.8081, 0.783], ["O", 0.1196, 0.74, 0.666], ["O", 0.7688, 0.9852, 0.4299], ["O", 0.9412, 0.8848, 0.4003], ["Zr", 0.8769, 0.023, 0.6922], ["O", 0.7647, 0.4346, 0.8204], ["Zr", 0.7094, 0.5903, 0.8088], ["O", 0.1789, 0.1451, 0.4087], ["O", 0.3574, 0.3941, 0.49], ["Al", 0.3911, 0.4806, 0.3436], ["O", 0.3571, 0.5834, 0.3983], ["O", 0.1872, 0.9886, 0.8401], ["Zr", 0.511, 0.7796, 0.3333], ["Zr", 0.3527, 0.9139, 0.4677], ["Al", 0.0386, 0.7021, 0.3304], ["O", 0.1165, 0.5933, 0.3283], ["Al", 0.8451, 0.0624, 0.508], ["O", 0.482, 0.4927, 0.7326], ["Zr", 0.7316, 0.5508, 0.3725], ["Zr", 0.2401, 0.2788, 0.5647], ["O", 0.5658, 0.2719, 0.5981], ["Zr", 0.8622, 0.873, 0.3175], ["Zr", 0.9403, 0.6724, 0.4882], ["O", 0.7628, 0.622, 0.7246], ["Al", 0.6641, 0.2348, 0.3021], ["O", 0.9663, 0.2502, 0.3792], ["O", 0.4943, 0.4195, 0.375], ["O", 0.8925, 0.479, 0.5136], ["O", 0.8618, 0.9039, 0.5094], ["O", 0.8767, 0.6985, 0.3045], ["Zr", 0.0234, 0.3976, 0.5441], ["O", 0.8456, 0.8633, 0.64], ["O", 0.7441, 0.7847, 0.834], ["O", 0.1675, 0.883, 0.3488], ["O", 0.2403, 0.4658, 0.5626], ["O", 0.0949, 0.1628, 0.668], ["O", 0.0462, 0.4812, 0.6253], ["O", 0.5822, 0.7149, 0.4908], ["Al", 0.3313, 0.0823, 0.7957], ["O", 0.5341, 0.4447, 0.8562], ["Al", 0.7846, 0.1419, 0.4037], ["O", 0.7049, 0.9748, 0.5609], ["O", 0.4206, 0.8569, 0.2827], ["O", 0.8894, 0.7143, 0.5697], ["O", 0.7966, 0.4992, 0.6388], ["Al", 0.1701, 0.0605, 0.6905], ["O", 0.9263, 0.7018, 0.8319], ["O", 0.0137, 0.0616, 0.3024], ["O", 0.1148, 0.7521, 0.2499], ["O", 0.2593, 0.0202, 0.6392], ["O", 0.2123, 0.3612, 0.336], ["O", 0.2687, 0.5146, 0.6865], ["O", 0.6568, 0.3025, 0.718], ["Al", 0.5212, 0.9091, 0.5714], ["Zr", 0.9909, 0.548, 0.8203], ["Al", 0.4105, 0.1041, 0.5873], ["O", 0.3347, 0.7492, 0.7078], ["O", 0.7599, 0.6445, 0.4586], ["Zr", 0.6763, 0.9245, 0.8121], ["O", 0.4846, 0.1572, 0.284], ["O", 0.6808, 0.7359, 0.3693], ["O", 0.6081, 0.5997, 0.6274], ["O", 0.6423, 0.1202, 0.3621], ["O", 0.141, 0.8559, 0.4707], ["Zr", 0.4927, 0.6717, 0.6851], ["O", 0.4579, 0.6086, 0.2902], ["Zr", 0.391, 0.9898, 0.3304], ["Al", 0.1535, 0.5919, 0.6843], ["O", 0.9853, 0.3948, 0.8685], ["Zr", 0.5876, 0.4234, 0.6647], ["O", 0.031, 0.086, 0.879], ["Zr", 0.9532, 0.214, 0.8389], ["Zr", 0.4113, 0.2704, 0.4427], ["O", 0.9421, 0.6155, 0.3988], ["O", 0.4413, 0.9665, 0.6234], ["Zr", 0.8472, 0.3518, 0.6694], ["Zr", 0.6954, 0.2838, 0.5254], ["O", 0.4788, 0.842, 0.8246], ["Al", 0.7612, 0.8151, 0.442], ["O", 0.3438, 0.9601, 0.7502], ["Zr", 0.1251, 0.4688, 0.3823], ["O", 0.0231, 0.2036, 0.5366], ["O", 0.1425, 0.5166, 0.4687], ["O", 0.3657, 0.0727, 0.4144], ["O", 0.8269, 0.2755, 0.5865], ["O", 0.3766, 0.7815, 0.5222], ["Zr", 0.9912, 0.9098, 0.8173], ["Al", 0.128, 0.9627, 0.4101], ["O", 0.8076, 0.2058, 0.4785], ["O", 0.3627, 0.3281, 0.6372], ["Al", 0.3004, 0.8895, 0.6743], ["O", 0.6124, 0.3427, 0.46], ["Zr", 0.3687, 0.5928, 0.4926], ["Zr", 0.7098, 0.7761, 0.5684], ["O", 0.5184, 0.76, 0.6072], ["O", 0.7056, 0.9194, 0.2901], ["O", 0.4984, 0.1997, 0.827], ["O", 0.9998, 0.4925, 0.7342], ["O", 0.7467, 0.1569, 0.8045], ["O", 0.7836, 0.0375, 0.889], ["O", 0.7336, 0.4052, 0.327], ["Zr", 0.9136, 0.7136, 0.6574], ["Al", 0.087, 0.189, 0.356], ["O", 0.3244, 0.1592, 0.531], ["Zr", 0.2623, 0.3472, 0.7227], ["O", 0.8269, 0.1649, 0.6883], ["O", 0.2894, 0.1743, 0.7444], ["O", 0.0288, 0.9122, 0.7256], ["O", 0.5082, 0.0606, 0.5235], ["O", 0.7642, 0.1969, 0.2526], ["O", 0.184, 0.6943, 0.8174], ["O", 0.649, 0.8503, 0.7245], ["O", 0.8992, 0.0297, 0.7803], ["Al", 0.6692, 0.2617, 0.7927], ["O", 0.4186, 0.8584, 0.3983], ["H", 0.8616, 0.2632, 0.2461], ["H", 0.1857, 0.7256, 0.2435], ["H", 0.7246, 0.0088, 0.272], ["H", 0.0522, 0.7233, 0.2157], ["H", 0.5039, 0.2877, 0.8446], ["H", 0.4557, 0.4552, 0.8678], ["H", 0.8196, 0.9923, 0.9145], ["H", 0.1277, 0.1206, 0.8896]]}, "definitions": "The barrier for holes is the channel's valence edge less the insulator's, and that for electrons is the insulator's conduction edge less the channel's. By our own rule, the glass's valence edge passes over one filled level for every 20 anions, which in oxides usually puts it 0.2 to 0.7 eV under the highest, and with nitrogen can put it further. Its conduction edge passes over up to as many empty levels that are spread over fewer than ten atoms.", "run_times": ["r²SCAN and HSE06 on the channel in our DFT code, 2 runs (3 to 12 atoms): 8 to 30 s each on 16 vCPUs (AMD EPYC, Intel Xeon).", "melt, quench and vibrations of the glass with PET-MAD, 6 runs (112 atoms): 2,454 to 3,212 s each on 4 vCPUs (AMD EPYC).", "r²SCAN relaxation of the glass in our DFT code, 6 runs (112 atoms): 98 to 473 s each on 16 vCPUs (AMD EPYC, Intel Xeon).", "levels of the glass in our DFT code, once with HSE06 and twice with dielectric-dependent PBE0, 6 runs (112 atoms): 279 to 484 s each on 16 vCPUs (AMD EPYC, Intel Xeon).", "melt and quench of the film with PET-MAD, 16 runs (124 atoms): 737 to 2,290 s each on 4 vCPUs (AMD EPYC, Intel Xeon).", "relaxation of the sheet on the film with PET-MAD and D3, 16 runs (160 atoms): 459 to 663 s each on 4 vCPUs (AMD EPYC).", "r²SCAN+rVV10 relaxation of the stack in our DFT code, 16 runs (160 atoms): 52 to 189 s each on 16 vCPUs (AMD EPYC, Intel Xeon)."]}